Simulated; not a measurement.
{"formula": "NaOsBr6", "space_group": "C2/c", "property": "relaxed structure and formation energy", "method": {"name": "r²SCAN+rVV10", "program": "dft"}, "notes": ["The values with spin–orbit coupling rest on a further run, with no atom moved and the spins started along c. All the others leave it out.", "The hull is built from a list of measured and predicted phases of these elements, in the same method. Most of those were relaxed by a learned potential and then loosely by DFT, which in a few left the potential's cell as it was.", "In our tests the cohesive energies of 22 transition metals missed by 0.4 eV per atom on average, and a compound carries its elements' errors in proportion.", "A label such as Br1 counts that element's sites, in the structure's order.", "The formation energy is relative to bcc Na, hcp Os and solid Br₂.", "Our list of phases has no other structure of this formula, so none was compared.", "Its gap is called direct or indirect in the zone of the magnetic cell, which is twice as large as the crystal's primitive cell and folds its bands.", "Without a U, the gap in r²SCAN+rVV10 of a compound with moments on an open d shell can be several times too narrow.", "With spin–orbit coupling a gap in r²SCAN+rVV10 is usually too narrow, so it needn't be nearer the real one than the gap without.", "The magnetic orders were compared without spin–orbit coupling, which is strong on Os, and can change which is lowest.", "r²SCAN+rVV10 can choose the wrong magnetic order, or give one to a crystal that really has none."], "caution": "Some of these results are doubtful; see the notes after them.", "structure": {"cell": {"a": 9.843, "b": 8.152, "c": 11.508, "beta": 79.83}, "sites": [["Na", "4e", 0, 0.0247, 0.25], ["Os", "4c", 0.25, 0.25, 0], ["Br", "8f", 0.0189, 0.3343, 0.096], ["Br", "8f", 0.179, 0.2708, 0.8027], ["Br", "8f", 0.1807, 0.0404, 0.5152]], "relaxed_in": "r²SCAN+rVV10", "before_relaxation": {"source": "a calculated one from the Alexandria database", "space_group": "C2/c", "cell": {"a": 11.291, "b": 8.477, "c": 10.871, "beta": 91.5}, "sites": [["Na", "4e", 0, 0.0172, 0.25], ["Os", "4c", 0.25, 0.25, 0], ["Br", "8f", 0.0645, 0.3296, 0.1006], ["Br", "8f", 0.156, 0.2993, 0.7954], ["Br", "8f", 0.1771, 0.0288, 0.4936]]}}, "values": {"formation_energy_eV_per_atom": -0.598, "energy_above_hull_meV_per_atom": 12, "cohesive_energy_eV_per_atom": 2.93, "band_gap_eV": 0.68, "gap_is_direct": false, "least_direct_gap_eV": 0.7, "density_g_per_cm3": 5.06, "volume_Å3_per_atom": 28.4, "magnetic_order": "antiferromagnetic", "kind_of_order_is_decided_in_this_method": true, "net_moment_μB_per_formula_unit": 0.0, "formation_energy_with_spin_orbit_eV_per_atom": -0.6, "band_gap_with_spin_orbit_eV": 0.58, "dimensions_of_bonding": 3, "is_polar": false, "nearest_neighbours_Å": {"Os–Br": 2.44, "Na–Br": 3.01}, "neighbours": {"Na": "8 Br (6 at 3.01 to 3.11 and 2 at 3.53 Å) [2 more Br at 3.80 Å]", "Os": "6 Br (2 at 2.44, 2 at 2.46 and 2 at 2.50 Å) [OsBr₆ octahedron]", "Br1": "1 Os at 2.44 Å and 1 Na at 3.07 Å", "Br2": "1 Os at 2.50 Å and 2 Na at 3.11 and 3.53 Å", "Br3": "1 Os at 2.46 Å and 1 Na at 3.01 Å"}, "shortest_distances_of_other_pairs_Å": {"Na–Os": 3.9}, "lowest_mixture_of_other_formulas": [{"formula": "OsBr5", "space_group": "P-1", "share_of_atoms": 0.75, "formation_energy_eV_per_atom": -0.213, "structure_is_from": "OQMD"}, {"formula": "NaBr", "space_group": "Fm-3m", "share_of_atoms": 0.25, "formation_energy_eV_per_atom": -1.8, "structure_is_from": "the Materials Project"}], "energy_above_that_mixture_meV_per_atom": 12}, "notes_on_the_results": {"notes": ["DFT reaches this structure both by itself and after a learned potential has taken the relaxation's first steps. No distortion of lower symmetry was looked for, except any that an order of spins or orbitals brings, so the crystal may be unstable against one.", "The crystal's relaxation moved far from the starting structure.", "Through its 8 Br, Na shares faces with 2 Os, and corners with 4 Na and 2 Os. Through its 6 Br, Os shares faces with 2 Na, and corners with 2 Na.", "Its band edges weren't searched for again with spin–orbit coupling, so its gap with that may be too wide."], "on_the_method": {"known_error": "On compounds with a large volume per atom in our tests, it missed measured formation enthalpies by 0.06 eV per atom and volumes by 1.7% on average. Its competing phases and elements may have used any of our builds. Put on one zero, their energies agreed within 0.13 meV per atom in nine of ten, but about one magnetic run in fifty ended in another state."}}, "run_times": {"relaxation_and_ground_state": ["The learned potential PET-MAD, first guess at the structure, which DFT may not use (16 atoms): 12 s on 4 vCPUs (AMD EPYC).", "r²SCAN+rVV10 single point, 23 runs (spin-polarised): from 4 s (16 atoms, 48 k-points, light settings) to 30 s (32 atoms, 48 k-points) on 16 vCPUs, summing to 5.3 min.", "r²SCAN+rVV10 single point (16 atoms, 30 k-points, light settings): 12 s on 4 vCPUs (Intel Xeon).", "r²SCAN+rVV10 relaxation, 4 runs (spin-polarised): from 7 s (16 atoms, 24 k-points, 7 steps) to 15 s (32 atoms, 24 k-points, 5 steps) on 16 vCPUs, summing to 46 s.", "r²SCAN+rVV10 single point with band energies, 3 runs (32 atoms, spin-polarised): from 13 s (18 k-points, bands at 11 k-points) to 63 s (48 k-points, bands at 74 k-points) on 16 vCPUs (AMD EPYC), summing to 2.1 min.", "r²SCAN+rVV10+SOC single point with band energies (32 atoms, 18 k-points, bands at 11 k-points): 85 s on 16 vCPUs (Intel Xeon).", "Together these used 2.6 vCPU-hours."]}}